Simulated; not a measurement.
{"formula": "Th2OsInPb", "space_group": "P2_1/m", "property": "Bader charges", "method": {"name": "r²SCAN, with Bader's analysis of the density", "program": "our DFT code", "known_error": "In our tests on over 100 crystals, our DFT code's and VASP's mean charges of an element differed by 0.01 e in the median, and by about 0.3 e at most, in perchlorates, where our DFT code's match a calculation with all the electrons."}, "notes": ["Sites are numbered by element in the order of the structure's list, and are given only where an element's atoms differ by 0.05 e or more.", "A Bader charge is not an oxidation state: in a salt it's usually smaller, and in an alloy it also counts how the atoms share the space.", "Our own script averages the atoms' charges, and gives any maximum of the density on a bond between two like atoms of a non-metal or metalloid to those atoms.", "Electrons between the atoms, as in an electride, count as an atom's unless the density has a maximum there.", "The values leave out spin–orbit coupling."], "structure": {"cell": {"a": 8.028, "b": 4.244, "c": 8.984, "beta": 115.22}, "sites": [["Th", "2e", 0.0463, 0.25, 0.1917], ["Th", "2e", 0.5649, 0.25, 0.8578], ["Os", "2e", 0.2194, 0.25, 0.9488], ["In", "2e", 0.1224, 0.25, 0.6079], ["Pb", "2e", 0.6466, 0.25, 0.4876]], "relaxed_in": "r²SCAN", "starting_structure": "a calculated one from the Alexandria database"}, "values": {"mean_charges_e": {"Th": 1.49, "Os": -2.11, "In": -0.19, "Pb": -0.68}, "charges_of_unlike_sites_e": {"Th1": 1.52, "Th2": 1.46}, "mean_basin_volumes_Å3": {"Th": 25.5, "Os": 30.1, "In": 24.4, "Pb": 33.0}}, "ground_state": {"method": "r²SCAN", "program": "our DFT code", "energy_above_hull_meV_per_atom": 7, "magnetic_order": "none"}, "run_times": {"this_property": ["Our DFT code, r²SCAN single point with Bader charges (10 atoms, 324 k-points): 22 s on 16 vCPUs (Intel Xeon)."]}}